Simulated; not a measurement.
{"title": "Os dissolved in ZrC", "series": ["Guests in ZrC, between the sites", "Guests in ZrC, on the C site", "Guests in ZrC, on the Zr site", "Os in conducting carbides, between the sites", "Os in conducting carbides, on a metal's site", "Os in conducting carbides, on a non-metal's site"], "method": "Plane-wave PAW DFT in our DFT code, in a neutral periodic cell of the ideal crystal, of fixed size, at 0 K, with no zero-point energy or spin–orbit coupling. The learned potentials PET-MAD-S 1.6 and PET-OMat-S 1.0 proposed starting structures, and give none of the values. r²SCAN relaxed them with quicker settings: a 2×2×2 k-mesh, a smearing of 0.2 eV, coarser grids, larger cores for a host's late metals, and plane waves that fade out around 390 eV. r²SCAN's energies are single points at those structures, on a 5×5×5 mesh (interpolated from a coarser one) with that cutoff at 570 eV and a search for lower electronic and magnetic states, and are extrapolated from a smearing of 0.1 eV to none. PBEsol, RPBE and optB86b-vdW gave single points on the coarse mesh, with spin only where r²SCAN has moments and with those structures stretched to each one's own lattice, and take r²SCAN's correction for the mesh.", "definitions": "A solution energy is that of putting one guest atom in the crystal, and is positive where that costs energy. The guest comes from hexagonal close-packed Os. A removed host atom goes to a reservoir at either of two limits. Each is where the host meets that pure element (hexagonal close-packed Zr; diamond) or, if that comes first, where the other element's vacancies cost nothing. Each method has its own limits, which are named as in r²SCAN. These are outer bounds, which ignore antisites, the host's other compounds and any that the guest would form. A relaxation volume is by how much the defect would swell a free crystal, from the cell's pressure. The strain energy is roughly what that swelling would take off the solution energy, and hasn't been taken off. A route's highest saddle includes the making of any vacancy, and so is its activation energy in equilibrium, along its easiest direction. Routes and sites that aren't listed aren't compared, and may be lower.", "known_errors": "These solution energies haven't been checked against measurements. Interstitials' barriers in compounds haven't been checked against measurements. In compounds, activation energies were on average 51% off the measured ones, and 9 of 10 were too high. That misses our mark for the values. In tests, a final mesh 1.6 times as dense moved 9 solution energies by 0.03 eV on average (0.9% of their size, and 0.06 eV at most). Cells of twice the size moved 15 solution energies by 0.05 eV on average (1.4% of their size, and 0.19 eV at most). VASP in our DFT code's place moved 9 solution energies by 0.01 eV on average (0.3% of their size, and 0.03 eV at most).", "doubts": ["Some of these results are doubtful; see the notes after them."], "host": {"name": "ZrC", "structure": "rock salt", "space_group": "Fm-3m (225)", "r²SCAN lattice constants, Å": [4.712, 4.712, 4.712], "r²SCAN bulk modulus, GPa": 230, "supercell": "128 sites, at least 13.33 Å from their images", "formation energy, eV per atom": {"r²SCAN": -1.06, "PBEsol": -0.93, "RPBE": -0.92, "optB86b-vdW": -0.99}, "r²SCAN mean Bader charges, e": {"Zr": 2.0, "C": -2.0}, "r²SCAN chemical potentials, in eV from the pure elements'": {"Zr-rich (where C vacancies cost nothing)": {"Zr": -0.98, "C": -1.14}, "C-rich": {"Zr": -2.13, "C": 0.0}}}, "sites": {"on the Zr site": {"solution energy, eV": {"against pure Zr": {"r²SCAN": 4.53, "PBEsol": 4.2, "RPBE": 4.18, "optB86b-vdW": 4.26}, "Zr-rich (where C vacancies cost nothing)": {"r²SCAN": 3.55, "PBEsol": 3.3, "RPBE": 3.21, "optB86b-vdW": 3.47}, "C-rich": {"r²SCAN": 2.4, "PBEsol": 2.34, "RPBE": 2.34, "optB86b-vdW": 2.29}}, "agreement": "r²SCAN, PBEsol, RPBE and optB86b-vdW put its value against pure Zr from 4.18 to 4.53 eV, a spread of 8% of r²SCAN's value.", "in r²SCAN": {"guest's nearest atoms' distances, Å": {"C": [2.29, 2.29, 2.3, 2.3, 2.31, 2.31]}, "guest's Bader charge, e": 0.77, "guest's Bader volume, Å³": 15.5, "guest's moment, μB": 0.41, "relaxation volume, Å³": -8.1, "those distances in the perfect crystal, Å": {"C": [2.36, 2.36, 2.36, 2.36, 2.36, 2.36]}, "guest's distance from the site, Å": 0.01, "largest move of a host atom, Å": 0.06, "strain energy of the fixed cell, eV": 0.03, "atoms around the guest (x y z from it, Å)": "C 0.01 -2.29 0.00; C -2.29 0.01 0.00; C 0.01 0.01 -2.30; C 0.01 0.01 2.30; C 2.31 0.01 0.00; C 0.01 2.31 0.00; Zr -2.33 -2.33 0.00; Zr 0.01 -2.33 -2.34; Zr -2.33 0.01 -2.34; Zr 0.01 -2.33 2.34; Zr -2.33 0.01 2.34; Zr 2.35 -2.33 0.00; Zr -2.33 2.35 0.00; Zr 2.35 0.01 -2.34; Zr 0.01 2.35 -2.34; Zr 2.35 0.01 2.34; Zr 0.01 2.35 2.34; Zr 2.35 2.35 0.00"}}, "on the C site": {"solution energy, eV": {"against pure C": {"r²SCAN": 7.31, "PBEsol": 7.35, "RPBE": 7.02, "optB86b-vdW": 7.22}, "Zr-rich (where C vacancies cost nothing)": {"r²SCAN": 6.17, "PBEsol": 6.39, "RPBE": 6.15, "optB86b-vdW": 6.03}, "C-rich": {"r²SCAN": 7.31, "PBEsol": 7.35, "RPBE": 7.02, "optB86b-vdW": 7.22}}, "agreement": "r²SCAN, PBEsol, RPBE and optB86b-vdW put its value against pure C from 7.02 to 7.35 eV, a spread of 5% of r²SCAN's value.", "in r²SCAN": {"guest's nearest atoms' distances, Å": {"Zr": [2.44, 2.44, 2.44, 2.65, 2.65, 2.65], "C": [2.97, 2.98, 2.98]}, "guest's Bader charge, e": -1.56, "guest's Bader volume, Å³": 21.7, "guest's moment, μB": 0.0, "relaxation volume, Å³": 16.5, "those distances in the perfect crystal, Å": {"Zr": [2.36, 2.36, 2.36, 2.36, 2.36, 2.36]}, "guest's distance from the site, Å": 0.43, "largest move of a host atom, Å": 0.32, "strain energy of the fixed cell, eV": 0.12, "atoms around the guest (x y z from it, Å)": "Zr -2.39 0.35 0.35; Zr 0.35 0.35 -2.39; Zr 0.35 -2.39 0.35; Zr 0.25 2.63 0.25; Zr 2.63 0.25 0.25; Zr 0.25 0.25 2.63; C -2.09 0.28 -2.09; C 0.28 -2.10 -2.09; C -2.10 -2.10 0.28; C 0.26 2.64 -2.17; C -2.17 2.64 0.26; C 2.64 0.26 -2.16; C -2.17 0.26 2.64; C 2.64 -2.17 0.26; C 0.26 -2.17 2.64"}}, "added, as an interstitial": {"solution energy, eV": {"r²SCAN": 8.19, "PBEsol": 8.47, "RPBE": 8.0, "optB86b-vdW": 8.39}, "agreement": "r²SCAN, PBEsol, RPBE and optB86b-vdW put it from 8.00 to 8.47 eV, a spread of 6% of r²SCAN's value.", "in r²SCAN": {"form": "The guest lies off the sites, 1.24 Å from the nearest. Empty or shared site: Zr (1.2 Å from the guest). An atom of Zr (2.2 Å from the guest) lies off the sites, 2.13 Å from an atom of C.", "guest's nearest atoms' distances, Å": {"C": [1.95, 1.95, 1.95], "Zr": [2.24]}, "guest's Bader charge, e": 0.14, "guest's Bader volume, Å³": 14.9, "guest's moment, μB": 0.0, "relaxation volume, Å³": 25.9, "atoms around the guest (x y z from it, Å)": "C -0.65 -0.65 1.72; C -0.65 1.72 -0.65; C 1.72 -0.65 -0.65; Zr -1.29 -1.29 -1.29; Zr 1.81 1.81 -0.72; Zr -0.72 1.81 1.81; Zr 1.81 -0.73 1.81; C 1.71 1.71 1.71; C -0.73 -0.73 -3.26; C -3.27 -0.73 -0.73; C -0.73 -3.27 -0.73", "strain energy of the fixed cell, eV": 0.29}}}, "compared": {"Zr-rich (where C vacancies cost nothing)": {"lowest of these sites": {"r²SCAN": "Zr site", "PBEsol": "Zr site", "RPBE": "Zr site", "optB86b-vdW": "Zr site"}, "each route's highest saddle over the guest on its lowest site, eV": {"as an interstitial": {"r²SCAN": 5.68, "PBEsol": 5.99, "RPBE": 5.69, "optB86b-vdW": 5.82}, "by Zr vacancies": {"r²SCAN": 10.57, "PBEsol": 10.63, "RPBE": 9.47, "optB86b-vdW": 10.97}, "by C vacancies": {"r²SCAN": 4.28, "PBEsol": 4.37, "RPBE": 4.25, "optB86b-vdW": 4.18}}, "lowest of these routes": {"r²SCAN": "by C vacancies", "PBEsol": "by C vacancies", "RPBE": "by C vacancies", "optB86b-vdW": "by C vacancies"}}, "C-rich": {"lowest of these sites": {"r²SCAN": "Zr site", "PBEsol": "Zr site", "RPBE": "Zr site", "optB86b-vdW": "Zr site"}, "each route's highest saddle over the guest on its lowest site, eV": {"as an interstitial": {"r²SCAN": 6.82, "PBEsol": 6.96, "RPBE": 6.57, "optB86b-vdW": 7.01}, "by Zr vacancies": {"r²SCAN": 9.42, "PBEsol": 9.67, "RPBE": 8.59, "optB86b-vdW": 9.78}, "by C vacancies": {"r²SCAN": 7.71, "PBEsol": 7.27, "RPBE": 6.88, "optB86b-vdW": 7.74}}, "lowest of these routes": {"r²SCAN": "as an interstitial", "PBEsol": "as an interstitial", "RPBE": "as an interstitial", "optB86b-vdW": "as an interstitial"}}}, "notes_on_the_results": {"doubts": ["The route by Zr vacancies has doubts, which its own record lists."]}, "run_times": ["r²SCAN relaxation of the perfect supercell, in our DFT code (128 atoms): 56 s on 16 vCPUs (AMD EPYC).", "r²SCAN single points at the full cutoff, on the fine mesh with a search for lower electronic states, and on the coarse mesh, in our DFT code, 5 runs (128 to 129 atoms): 32 to 51 s each on one H100.", "single points in PBEsol, RPBE, optB86b-vdW, in our DFT code, 4 runs (128 to 129 atoms): 10 to 27 s each on one H100.", "relaxations of a reference crystal or molecule in each functional, in our DFT code, 8 runs (2 to 8 atoms): 8 to 30 s each on 8 vCPUs (AMD EPYC, AMD EPYC 9755, Intel Xeon, Intel Xeon 6975P-C).", "a search for single sites' forms with the learned potential PET-OMat-S 1.0, which only proposes structures, 2 runs (128 atoms): 60 to 71 s each on 4 vCPUs (Intel Xeon).", "r²SCAN relaxations of one site, in our DFT code, 2 runs (128 atoms): 310 to 389 s each on 8 vCPUs (AMD EPYC 9755).", "a search for forms and paths with the learned potential PET-OMat-S 1.0, which only proposes structures (129 atoms): 706 s on 8 vCPUs (Intel Xeon).", "a stretch of the search for the lowest path, which is many r²SCAN relaxations and elastic bands, in our DFT code (129 atoms): 76 s on one H100."]}